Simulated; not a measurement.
{"formula": "C15H16AgN3O3S", "space_group": "P-1", "property": "refractive index and optical absorption", "method": {"name": "r²SCAN+rVV10 by independent particles, moved to HSE06's gap, without excitons, local fields, phonons or spin–orbit coupling", "program": "dft", "known_error": "In our tests on 54 crystals with direct gaps over 1.2 eV, it missed the refractive index measured below the gap by 3% on average, while Abbe numbers were about a quarter too high, and absorption near the edge was often only half the measured."}, "notes": ["Local fields would lower the index and the absorption most for light polarised perpendicular to its chains.", "The onsets share the error of HSE06's gap. In our tests on 80 compounds of Cu or Ag, HSE06 missed the measured gap by 0.35 eV on average, and was usually too narrow.", "Coordinates of k are in the reciprocal axes of the conventional cell.", "The remaining notes are on the crystal's structure and ground state.", "r²SCAN+rVV10 puts Cu's and Ag's filled d levels too high, so such a compound's gap is typically 0.6 to 1.1 eV too narrow, and can close."], "structure": {"cell": {"a": 7.528, "b": 9.807, "c": 11.405, "alpha": 73.64, "beta": 75.05, "gamma": 74.55}, "sites": [["Ag", "2i", 0.1255, 0.4897, 0.0824], ["C", "2i", 0.0266, 0.2486, 0.827], ["C", "2i", 0.1262, 0.0987, 0.8085], ["C", "2i", 0.1592, 0.7571, 0.5368], ["C", "2i", 0.1682, 0.8305, 0.6218], ["C", "2i", 0.223, 0.6061, 0.5572], ["C", "2i", 0.2393, 0.7559, 0.7284], ["C", "2i", 0.2434, 0.1555, 0.1568], ["C", "2i", 0.2682, 0.3987, 0.4601], ["C", "2i", 0.273, 0.2548, 0.3109], ["C", "2i", 0.2928, 0.5289, 0.6649], ["C", "2i", 0.2999, 0.6053, 0.749], ["C", "2i", 0.3236, 0.0171, 0.2148], ["C", "2i", 0.3562, 0.1179, 0.375], ["C", "2i", 0.3823, -0.001, 0.3255], ["C", "2i", 0.4837, 0.3352, 0.8732], ["O", "2i", 0.0564, 0.2894, 0.915], ["O", "2i", 0.0823, 0.6744, 0.2448], ["O", "2i", 0.3361, 0.3001, 0.5394], ["N", "2i", 0.2108, 0.542, 0.4661], ["N", "2i", 0.2203, 0.2726, 0.2023], ["N", "2i", 0.2381, 0.3809, 0.3509], ["H", "2i", 0.0218, 0.0347, 0.8195], ["H", "2i", 0.1042, 0.8154, 0.4532], ["H", "2i", 0.1199, 0.9475, 0.6045], ["H", "2i", 0.1519, 0.6115, 0.3941], ["H", "2i", 0.2069, 0.1086, 0.7132], ["H", "2i", 0.2192, 0.0433, 0.8743], ["H", "2i", 0.1755, 0.4727, 0.2943], ["H", "2i", 0.1933, 0.1766, 0.0709], ["H", "2i", 0.2474, 0.8129, 0.795], ["H", "2i", 0.3388, 0.9261, 0.1743], ["H", "2i", 0.3396, 0.4127, 0.68], ["H", "2i", 0.3726, 0.2828, 0.874], ["H", "2i", 0.3979, 0.1092, 0.4609], ["H", "2i", 0.4475, 0.8924, 0.3736], ["H", "2i", 0.4062, 0.6671, 0.21], ["H", "2i", 0.4534, 0.7178, 0.0449], ["S", "2i", 0.3872, 0.5197, 0.8872]], "relaxed_in": "r²SCAN+rVV10", "starting_structure": "a measured one from the Crystallography Open Database"}, "values": {"refractive_index_at_long_wavelengths": 1.83, "electronic_permittivity": 3.33, "refractive_index_at_589_nm": 1.89, "refractive_index_at_589_nm_by_polarisation": {"at 29° from a": 1.59, "at 48° from b": 1.97, "at 27° from c": 2.07}, "birefringence_at_long_wavelengths": 0.417, "birefringence_at_589_nm": 0.486, "abbe_number": 17, "onset_of_direct_absorption_at_1_per_μm_eV": 3.73, "onset_above_band_gap_eV": 0.03, "onset_of_direct_absorption_at_10_per_μm_eV": 3.82, "direct_absorption_at_589_nm_per_μm": 0, "efficiency_of_an_ideal_solar_cell_0.5_μm_thick_by_direct_absorption_percent": 0.5}, "ground_state": {"method": "r²SCAN+rVV10", "program": "dft", "energy_above_hull_meV_per_atom": 181, "magnetic_order": "none"}, "notes_on_the_results": {"notes": ["Every transition is moved up by 0.80 eV, which makes the least direct gap 3.73 eV, as in HSE06. The band gap in HSE06 is 3.70 eV, and without phonons nothing is absorbed between the two.", "The transition across r²SCAN+rVV10's least direct gap, at a point near k = (0.39, 0.6, 0.32), is weak: its Kane energy 2|p|²/m is 0.34 eV, as a mean over polarisations. The first transition at that point whose mean Kane energy is 1 eV or more lies 0.58 eV higher. But absorption is strong just above that gap, so the transition across the least direct gap doesn't describe the edge.", "Some polarisation reaches 1 per μm at 3.73 eV, and at 3.90 eV all of them do, a spread of 0.17 eV. The first polarisation lies at 27° from b and the last at 29° from a, 82° apart.", "Up to 11 eV, the mean ε₂, smoothed by 0.1 eV, has 7 peaks, of which the lowest in energy and the most prominent are 1.4 at 3.9 eV, 3.3 at 4.4 eV, 3.8 at 4.8 eV and 2.2 at 7.6 eV."]}, "run_times": {"this_property": ["HSE06 single point with band energies (78 atoms, 12 k-points, bands at 9 k-points): 55 s on 32 vCPUs (AMD EPYC).", "r²SCAN+rVV10 single point with independent-particle optics (78 atoms, 24 k-points, 320 bands, k·p interpolation between the k-points): 77 s on 16 vCPUs (AMD EPYC).", "r²SCAN+rVV10 single point with independent-particle optics (78 atoms, 24 k-points, 1 k-point for the optics, 109 empty bands): 51 s on 16 vCPUs (AMD EPYC).", "Together these used 63 vCPU-minutes."]}}